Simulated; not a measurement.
{"formula": "Na2PdBr6", "space_group": "P2_1/c", "property": "electric field gradients and quadrupole couplings", "method": {"name": "r²SCAN+rVV10", "program": "dft", "known_error": "In our tests on 74 crystals, 83 quadrupole couplings of various elements lay typically 10% from the measured ones, and within 25% four times in five, though small ones can be far off."}, "notes": ["The gradients are for atoms at rest. Vzz is the tensor's principal value of largest size. A coupling is the size of eQVzz/h, for the isotope's tabulated quadrupole moment Q (Stone, IAEA, INDC(NDS)-0833, 2021). A site's number counts its element's sites in the structure's order.", "The remaining notes are on the crystal's structure and ground state.", "In our tests on compounds of Rh, Ir, Pd, Pt or Au with oxygen or a halogen, the gap in r²SCAN+rVV10 was typically 30 to 50% narrower than HSE06's, which may itself be too wide."], "caution": "Some of these results are doubtful; see the notes after them.", "values": {"sites": {"Na": {"Vzz_1e21_V_per_m2": 0.3, "asymmetry": 0.89, "isotope": "23Na", "quadrupole_coupling_size_MHz": 0.756, "highest_NQR_line_MHz": 0.425}, "Pd": {"Vzz_1e21_V_per_m2": null}, "Br1": {"Vzz_1e21_V_per_m2": 53.4, "asymmetry": 0.1, "Vzz_axis": "towards a neighbouring Pd", "isotope": "79Br", "quadrupole_coupling_size_MHz": 399, "highest_NQR_line_MHz": 200}, "Br2": {"Vzz_1e21_V_per_m2": 53.8, "asymmetry": 0.03, "Vzz_axis": "towards a neighbouring Pd", "isotope": "79Br", "quadrupole_coupling_size_MHz": 401, "highest_NQR_line_MHz": 201}, "Br3": {"Vzz_1e21_V_per_m2": 52.1, "asymmetry": 0.05, "Vzz_axis": "towards a neighbouring Pd", "isotope": "79Br", "quadrupole_coupling_size_MHz": 389, "highest_NQR_line_MHz": 194}}}, "structure": {"cell": {"a": 6.798, "b": 7.07, "c": 11.873, "beta": 124.11}, "sites": [["Na", "4e", 0.2892, 0.0923, 0.7591], ["Pd", "2a", 0, 0, 0], ["Br", "4e", 0.1349, 0.0113, 0.2427], ["Br", "4e", 0.2288, 0.7026, 0.0458], ["Br", "4e", 0.3517, 0.1911, 0.0554]], "relaxed_in": "r²SCAN+rVV10", "starting_structure": "a calculated one from the Open Quantum Materials Database"}, "ground_state": {"method": "r²SCAN+rVV10", "program": "dft", "energy_above_hull_meV_per_atom": 0, "magnetic_order": "none"}, "notes_on_the_results": {"notes": ["In 10²¹ V/m², Vzz comes out as −0.59 (asymmetry 0.31) at Pd. That isn't given as a value, since it's what is left of large parts that cancel, on which our codes have disagreed.", "By Löwdin's projections, Br1's p orbital along the axis of Vzz holds 1.49 electrons, and the two across it 1.95 each on average; Br2's p orbital along the axis of Vzz holds 1.49 electrons, and the two across it 1.95 each on average; Br3's p orbital along the axis of Vzz holds 1.49 electrons, and the two across it 1.94 each on average. These counts move charge from anions to cations, so they compare only between sites with like neighbours, and to about 0.03 electron. In our tests such counts followed large changes of a gradient, but not always those of about 10%.", "Where the asymmetry is near 1, Vzz's sign and axis say little."]}, "run_times": {"this_property": ["r²SCAN+rVV10 single point with electric field gradients (18 atoms, 90 k-points): 16 s on 16 vCPUs (Intel Xeon).", "r²SCAN+rVV10 single point (18 atoms, 90 k-points): 9 s on 16 vCPUs (AMD EPYC).", "Together these used 6.7 vCPU-minutes."]}}